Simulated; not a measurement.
{"formula": "La2NiN3", "space_group": "Immm", "property": "plasma frequency and Fermi velocity", "method": {"name": "r²SCAN", "program": "The DFT code and BoltzTraP2 26.3.1", "known_error": "In our tests on 28 metals, its plasma frequencies missed the measured ones by 13% in the median and were mostly too high, most of all in the magnets Fe and FeSn, at 1.7 and 2.6 times the measured."}, "notes": ["BoltzTraP2 interpolated the bands from 980 irreducible k-points. The sums over the Fermi surface are at 300 K, without spin–orbit coupling. The plasma frequency is Drude's, unscreened. All electrons are taken to have one mean free path λ, which isn't calculated. Correlations that make electrons heavier are left out.", "These are the figures of the magnetic order that is given, and can change much with that order.", "The remaining notes are on the crystal's structure and ground state.", "r²SCAN can give a metal moments that are too large, or that the real one lacks, and can choose the wrong order."], "structure": {"cell": {"a": 3.722, "b": 3.737, "c": 12.699}, "sites": [["La", "4i", 0, 0, 0.3523], ["Ni", "2a", 0, 0, 0], ["N", "2d", 0.5, 0, 0.5], ["N", "4i", 0, 0, 0.1591]], "relaxed_in": "r²SCAN", "starting_structure": "a calculated one, made by putting other elements into a structure from the Materials Project or the Crystallography Open Database and relaxing it with the learned potential PET-OMat"}, "values": {"plasma_frequency_eV": 2.07, "rms_fermi_velocity_1e5_m_per_s": 3.25, "resistivity_times_mean_free_path_1e-16_ohm_m2": 38.7, "lowest_plasma_frequency_eV": 0.98, "highest_plasma_frequency_eV": 3.18, "resistivity_times_mean_free_path_along_best_axis_1e-16_ohm_m2": 17.6, "resistivity_times_mean_free_path_along_worst_axis_1e-16_ohm_m2": 144, "spin_polarisation_of_current_percent": -88}, "ground_state": {"method": "r²SCAN", "program": "dft", "energy_above_hull_meV_per_atom": 23, "magnetic_order": "ferromagnetic"}, "notes_on_the_results": {"notes": ["The plasma frequency is 3.18 eV along b, 1.34 along a and 0.98 along c, with a root mean square of 2.07.", "The resistivity times λ is 17.6 × 10⁻¹⁶ Ω m² along b, 72.6 along a and 144 along c, with a harmonic mean of 38.7.", "The mean plasma frequency is 0.50 eV for the majority spin and 2.01 eV for the minority spin, which add in squares. In these sums the two spins have 0.02 and 0.21 states per eV and atom, with root-mean-square velocities of 2.54 and 3.32 × 10⁵ m/s. With one relaxation time, the current's spin polarisation is 88%, in favour of the minority spin."]}, "run_times": {"this_property": ["r²SCAN single point with band energies, 5 runs (6 atoms, 1,024 k-points, spin-polarised): from 15 s (bands at 320 k-points) to 30 s (bands at 980 k-points) on 16 vCPUs (AMD EPYC), summing to 1.7 min.", "BoltzTraP2, band interpolation and Boltzmann transport, 3 runs (6 atoms, 8 bands): from 8 s (147 irreducible k-points) to 10 s (980 irreducible k-points) on 4 vCPUs (AMD EPYC), summing to 26 s.", "Together these used 28 vCPU-minutes."]}}